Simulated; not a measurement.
{"film": "amorphous Ga–Zn oxide (Ga:Zn = 1:5)", "defect": "one F in place of an O", "series": "F atoms in place of O in amorphous Ga–Zn oxide (Ga:Zn = 1:5), from site to site", "method": "Plane-wave PAW DFT in our DFT code, at the one k-point (¼, ¼, ¼) and at the film's own fixed lattice. r²SCAN found the structures, with the middle of a smooth cutoff at 330 eV in the searches and then at 540 eV. HSE06, DD-PBE0 and HISS are single points at those structures, at 510 eV. DD-PBE0 has 1/ε∞ = 0.288 of exact exchange, by the film's calculated ε∞, and HISS is a double range-separated hybrid. An even number of electrons was relaxed without spin, and then tested for a lower magnetic state in r²SCAN, but not in the hybrids. \"HSE06, relaxed\" is no single point, but has each structure converged again in HSE06. At each charge DFT relaxed starting structures about the site. Where a first round of those gave a form of the wanted sort, with an even number of electrons, a learned potential proposed more. The lowest form of that sort was taken, which needn't be the lowest in the cell. Where hops were searched, it then settled, step by step, into any lower minimum that it reaches with its charge kept, either over less than 0.2 eV or, if that minimum is no hop away, by a way no higher than its lowest hop. The film wasn't annealed about it. At +1 it's the ion F⁻ at the chosen O's site, or within 2.5 Å of it. At −1, r²SCAN searched for a form that traps two further electrons on metals, of which one lies within 4.2 Å of that site or of the ion. Where there is none, or the level (+1/−1) lies over the conduction edge, it's a shallow donor as far as this search shows, and any such trap is at most metastable. Its starts had the ion at or beside its site, so that form and level are for an ion that has had no time to diffuse away. Parting into a neutral vacancy and a distant ion is often lower, and is estimated apart, where both were calculated. That adds the vacancy's formation energy to that of the added ion that is its cell's lowest in r²SCAN, with no interaction or barrier. Charge 0 wasn't searched, since all three traps of one electron that we tested gave it to the band in a larger cell. A formation energy has the Fermi level at the same method's conduction edge, counts F from ½F₂ and O from ½O₂ at rest, and has Kumagai and Oba's correction for a charge's images. A level (q/q′) is the Fermi level at which those charges' lowest forms tie. Unless they say otherwise, levels are counted from the same method's conduction edge in the perfect cell, with its atoms at rest, so a positive one is in the band. The valence edge is that cell's highest filled level, and a level under it means that the holes would rather be in the band. Two charges' forms may lie at different places, and what is calculated from both then includes the energy of that move. The edges are from a 2×2×2 mesh through Γ. Electrons that spread over more than a quarter of the atoms are the band's, and give no value. Atoms' charges and spins, lengths and harmonic wavenumbers are r²SCAN's, the last with all but the defect's own atoms held. A free energy adds the ideal gases, those atoms' modes and an O₂'s spin states, less the chosen O's three modes for each O of the film that those atoms include or replace, and no other change in the film's vibrations or edges. To see whether the glass itself had relaxed, each of r²SCAN's forms was undone and relaxed, which can miss a gain. A form one hop away wasn't, and may include one. It's the end of a hop that was recorded, and others may end lower. In, Ga and Zn count as bonded to O, F or N within 2.65, 2.35 and 2.5 Å, and to Cl within 0.35 more. Two anions are bonded within 2.1 Å, or 2.3 with Cl. A metal's count of O leaves out an added O₂. Its bond to O is broken or made if it passes that length by 0.15 Å on both sides. Coordinates are in Å from the middle of the defect's anions, or from the O that has most of a lone hole, as are a form's distances to the chosen site and to other forms. The film's change leaves out any atom that is added or taken out, with its bonds.", "film's_making": "The film is modelled by 7 cubic, periodic and stoichiometric cells of 150 atoms, with no surface and no hydrogen of their own. A learned potential cooled each from a melt, at 30 K/ps from 1,900 to 700 K, at no pressure. Most compositions were cooled more slowly, but those like this one then tend to crystallise. 1 more of this film's cells was dropped for beginning to crystallise. r²SCAN relaxed the cells to zero pressure, though a cube keeps a shear stress of about 1 GPa, and aged them: it put a vacancy (neutral, and +2) or a proton at each O, or a hydride beside each metal atom, relaxed, undid that and relaxed again, and kept any form that was over 0.04 eV lower with no O–O or metal–metal bond. A wider search can still find lower ones. A sputtered or ALD film isn't made so, and its structure may differ.", "known_errors": "At 30 sites of ten such defects in three compositions, r²SCAN's search was repeated with up to twice the starts and other random shakes. Of their 55 forms, 51 kept their energy within 0.05 eV. The other four differed by 0.3 to 0.5 eV (20 to 35% of r²SCAN's mean gap), two each way, so a search can miss a lower form. The two that fell were among the five traps beside F or Cl, so the level (+1/−1) may well be too high, there by 0.15 eV. In cells four times as large, relaxed again in r²SCAN at the lower cutoff and with no new search, 55 formation energies moved by 0.13 eV, and 39 levels by 0.12 (root mean squares; both about 9% of that gap). Those of charged added O, of two holes and of two trapped electrons moved by up to 0.5. At the same structures, 16 r²SCAN levels differed in VASP by 0.04 eV, and 47 formation energies by 0.08 (root mean squares; 3 and 6% of that gap). From each method's conduction edge, 27 two-electron levels of added O, and of N, F or Cl in an O's place, lay on average 0.60 eV higher in r²SCAN than in the RPA with G₀W₀'s edge, and 0.42 higher in HSE06 (20 and 14% of G₀W₀'s gap). DD-PBE0's and HISS's differed from the RPA's by 2 and 4% of it (root mean squares).", "lab_check": "No energy or level of this defect in an amorphous film was compared with a measurement, so those and their trends with composition are unchecked. In crystals, the enthalpies of making ZnF₂ and GaF₃ from their metals' oxides and F₂, with O₂ given off, were compared with measured ones, at 298 K and with r²SCAN's harmonic modes. HSE06's were 2.5% off (0.05 eV for each F; a root mean square), within our bar of 0.2 eV, r²SCAN's and DD-PBE0's 3%, and HISS's 6%. In crystalline In₂O₃ and ZnO, r²SCAN's search found no form that traps further electrons. That agrees with measured films of In₂O₃ and (Mg,Zn)O, in which F is a shallow donor, though most of their F gives no carrier. HSE06's gap of amorphous InGaZnO₄ is 21% under measured ones, and DD-PBE0's and HISS's are 8 to 9% over.", "cell": {"atoms": "Ga12 Zn60 O78", "side_Å": 12.43, "film's_density_g/cm³": 5.27}, "site": "cell 1, site 76 (Zn4), an O that was chosen at random, apart from its cell's others", "that_O_in_the_perfect_film": {"its_metals_(and_how_many_O_each_has)": "Zn at 1.89 Å (3 O), Zn at 1.94 Å (4 O), Zn at 1.96 Å (4 O), Zn at 2.19 Å (5 O)", "Bader_charge_e": -1.26, "electron's_potential_energy_over_the_mean_at_O_eV": -0.08, "atoms_within_3.5_Å_of_it_xyz": "O 0.00 0.00 0.00; Zn 0.46 1.76 -0.50; Zn -1.01 -0.52 1.57; Zn -1.40 -0.25 -1.35; Zn 1.45 -1.44 -0.77; O 0.00 -1.66 -2.05; O 2.60 -0.96 0.87; O -0.42 2.82 0.82; O 0.19 -1.82 2.59; O -2.41 1.49 -1.44; O -2.46 -1.88 -1.00; O -1.19 0.92 2.95; Ga -0.02 2.25 2.47"}, "cell's_gap_eV": {"r²SCAN": 1.38, "HSE06": 2.58, "DD-PBE0": 3.65, "HISS": 3.5, "HSE06, relaxed": 2.58}, "calculated_static_permittivity_in_the_correction": 11.1, "charges": [{"charge": "+1", "starting_structures": "26, of which 1 went to another place or bonding", "it_is": "a fluoride ion", "its_anions": [{"atom": "F", "its_metals_(and_how_many_O_each_has)": "Zn at 1.95 Å (3 O), Zn at 1.97 Å (3 O)", "Bader_charge_e": -0.79}], "from_the_chosen_site_Å": 0.33, "film's_change": {"furthest_move": "Zn by 1.17 Å", "move_over_0.5_Å": "3 Zn", "bonds_broken": "2 Zn–O", "bonds_made": "3 Zn–O"}, "atoms_within_3.5_Å_xyz": "F 0.00 0.00 0.00; Zn -0.98 -0.75 1.52; Zn -1.14 -0.41 -1.56; Zn -0.13 2.33 -1.28; O 0.27 -1.70 -2.17; O -0.49 2.73 0.59; Zn 1.93 -1.77 -1.19; O -1.93 1.39 -1.65; Ga 0.17 2.07 2.11; O 2.77 -1.07 0.54; O -1.00 0.80 2.75; O 0.37 -1.95 2.34; O -2.19 -2.02 -1.18; O 1.73 1.18 2.57; Zn -2.99 1.66 -0.03; O -2.76 -1.29 1.69", "its_own_atoms'_wavenumbers_cm⁻¹": [384, 306, 182], "formation_energy_eV": {"r²SCAN": -1.05, "HSE06": -0.77, "DD-PBE0": -0.34, "HISS": -0.46, "HSE06, relaxed": -0.75}, "of_which_the_images'_correction_in_r²SCAN_eV": 0.11, "to_add_for_a_free_energy_eV": {"against": "1 bar of F₂ and 0.2 bar of O₂", "100 °C": -0.07}}, {"charge": "−1", "starting_structures": "38, of which 24 shared their charge with a band, or had no bond to hold it", "it_is": "a fluoride ion, with two electrons trapped near it", "its_anions": [{"atom": "F", "its_metals_(and_how_many_O_each_has)": "Zn at 2.03 Å (3 O), Zn at 2.06 Å (2 O), Zn at 2.15 Å (3 O)", "Bader_charge_e": -0.79}], "trapped_electrons": {"of_the_highest_filled_level": "Zn with 2 O has 18% (and gains 0.58 e), Zn with 3 O has 13% (and gains 0.34 e), Zn with 3 O has 11% (and gains 0.20 e)", "closest_of_those_metals": "Zn–Zn at 2.40 Å, against 2.95 in the perfect film"}, "from_the_chosen_site_Å": 3.28, "film's_change": {"furthest_move": "Zn by 1.37 Å", "move_over_0.5_Å": "4 Zn and 1 O", "bonds_broken": "4 Zn–O", "bonds_made": "3 Zn–O"}, "atoms_within_3.5_Å_xyz": "F 0.00 0.00 0.00; Zn 1.58 -0.89 -0.90; Zn 0.69 -0.46 1.88; Zn -1.74 1.26 0.06; O -0.63 2.07 1.48; O 1.82 -1.75 0.86; O -0.74 -0.65 -2.49; O -0.68 -1.93 1.96; Ga -2.24 -1.67 0.98; O -2.91 0.02 0.99; Zn 1.38 1.85 2.16; O 2.86 0.48 -1.32; O -2.08 2.05 -1.63; Zn -1.01 1.13 -3.06; O -2.31 -2.44 -0.64", "its_own_atoms'_wavenumbers_cm⁻¹": [358, 311, 150], "trapped_electrons'_Kohn–Sham_level_from_the_conduction_edge_eV": {"r²SCAN": -0.64, "HSE06": -1.39, "DD-PBE0": -2.35, "HISS": -1.94, "HSE06, relaxed": -1.39}, "formation_energy_eV": {"r²SCAN": -0.25, "HSE06": -0.43, "DD-PBE0": -0.89, "HISS": -0.78, "HSE06, relaxed": -0.44}, "of_which_the_images'_correction_in_r²SCAN_eV": 0.11, "to_add_for_a_free_energy_eV": {"against": "1 bar of F₂ and 0.2 bar of O₂", "100 °C": -0.08}}], "between_the_charges'_forms_in_r²SCAN_Å": {"+1 and −1": 3.4}, "levels_from_the_conduction_edge_eV": {"(+1/−1)": {"r²SCAN": 0.4, "HSE06": 0.17, "HISS": -0.16, "HSE06, relaxed": 0.15}}, "stablest_of_these_charges_at_the_conduction_edge,_before_any_hop": {"r²SCAN": "+1", "HSE06": "+1", "DD-PBE0": "−1", "HISS": "−1", "HSE06, relaxed": "+1"}, "those_methods_agree_on_it": false, "formation_energy_of_this_site's_bare_vacancy,_before_any_settling_elsewhere,_by_charge_eV": {"+2": {"HSE06": 3.68, "DD-PBE0": 4.58, "HISS": 4.42, "HSE06, relaxed": 3.69}, "0": {"r²SCAN": 3.02, "HSE06": 2.89, "DD-PBE0": 2.95, "HISS": 3.24, "HSE06, relaxed": 2.88}}, "energy_of_filling_it_from_½F₂,_with_electrons_at_the_conduction_edge_eV": {"from charge 0 to +1": {"r²SCAN": -4.07, "HSE06": -3.65, "DD-PBE0": -3.29, "HISS": -3.7, "HSE06, relaxed": -3.63}, "from charge +2 to +1": {"HSE06": -4.44, "DD-PBE0": -4.92, "HISS": -4.88, "HSE06, relaxed": -4.45}}, "if_it_parts_into_that_vacancy_and_a_distant_ion": {"added_ions_compared_in_this_cell": 2, "formation_energy_of_the_lowest_at_−1_eV": {"r²SCAN": -3.55, "HSE06": -3.61, "DD-PBE0": -4.13, "HISS": -4.28, "HSE06, relaxed": -3.62}, "its_sum_with_the_neutral_vacancy's_eV": {"DD-PBE0": -1.18, "HISS": -1.04}, "that_sum_over_the_searched_form_at_−1_eV": {"HSE06": -0.3, "HSE06, relaxed": -0.3}, "level_(+1/−1)_with_that_sum,_from_the_conduction_edge_eV": {"HSE06": 0.02, "DD-PBE0": -0.42, "HSE06, relaxed": 0.0}}, "notes": ["At charge −1 the ion lies 3.3 Å from its site, so that form may be better seen as an added ion near a neutral vacancy.", "In r²SCAN, HSE06 and relaxed HSE06 it's a shallow donor here, unless the ion can leave its site behind, and this form at −1 is at most metastable."], "note_on_the_runs": "A run of rough relaxations has up to four, with the time of all and the steps of the longest.", "run_times": ["rough r²SCAN relaxations of a search, in our DFT code, 28 runs (150 atoms): 99 to 2,127 s each on 4 vCPUs (AMD EPYC, Intel Xeon).", "relaxations with a learned potential, and not DFT (150 atoms): 5 s on one shared H100.", "r²SCAN relaxation and single point, in our DFT code, 3 runs (150 atoms): 161 to 501 s each on 8 vCPUs (AMD EPYC, Intel Xeon).", "single points in HSE06, DD-PBE0, HISS, with the search for lower states, in our DFT code, 2 runs (150 atoms): 49 to 54 s each on one H100.", "HSE06 relaxation and single point, in our DFT code, 2 runs (150 atoms): 22 to 32 s each on one H100.", "r²SCAN force constants by finite differences, in our DFT code, 3 runs (150 atoms): 144 to 177 s each on 8 vCPUs (AMD EPYC).", "the molecule F₂ in each method, with its modes, in our DFT code (2 atoms): 238 s on 8 vCPUs (AMD EPYC 9755).", "the molecule O₂ in each method, in our DFT code (2 atoms): 270 s on 8 vCPUs (AMD EPYC).", "rough r²SCAN relaxations of a search, in our DFT code (150 atoms): 29 s on 8 vCPUs (AMD EPYC).", "single points in HSE06, DD-PBE0, HISS, with the search for lower states, in our DFT code (150 atoms): 35 s on one H200.", "HSE06 relaxation and single point, in our DFT code (150 atoms): 19 s on one H200.", "single points in r²SCAN, HSE06, DD-PBE0, HISS, with the search for lower states, in our DFT code (150 atoms): 97 s on one H200.", "single points in HSE06, with the search for lower states, in our DFT code (150 atoms): 37 s on one H200."]}